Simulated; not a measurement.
{"material": "amorphous Ti₉₀Ge₁₀ oxide", "family": "optical oxide films and glasses", "design": {"base": "Ti", "second": "Ge", "second_percent": 10, "third": null, "third_percent": 0, "fourth": null, "fourth_percent": 0}, "nominal_atomic_percent": {"Ge": 3.33, "O": 66.67, "Ti": 30.0}, "method": "One cell of this glass, which learned potentials quenched from the melt and DFT then relaxed. One cell's values scatter about the glass's. Springs kept the hot anions from pairing. So fast a quench leaves more disorder than a real glass has, and the composition may really crystallise or unmix. VASP then calculated the cells in r²SCAN+rVV10 at one k-point, without spin. A learned potential proposes how the ions follow a strain or a field, and directions in which it slides are pinned. That can leave one cell's modulus a fifth too high. The moduli are Voigt's averages, an upper bound. Neighbours are counted within 1.32 times the cation's usual distance to its three nearest anions, and their means are over the cations. The mean bond length averages each kind of bond's median. The formation energy is from the elements' crystals and molecules, with no correction. The electrons' responses are plain r²SCAN's. The spectrum is of independent electrons on a finer mesh, with the empty bands raised by HSE06's shift. Tauc's line is fitted where α is 30,000 to 200,000 per cm, and no gap is given where it ends well below the cells' lowest transitions. The index is at 633 nm, from ε∞ in a finite field, with that spectrum's dispersion.", "check_against_measurements": {"summary": "Against measurements on dense films and bulk glasses of oxides and oxynitrides, this method's mean error, and its root-mean-square error in a change, were: density 1% low and 5% (45 cases); Young's modulus 18% low and 21% (29 cases); index 1% high and 3% (34 cases); dielectric constant κ 3% low and 37% (76 cases); Tauc gap 13% low and 23% (31 cases, and 1 with no value). Over amorphous materials of all sorts, they were 1% high and 2% for 50 bond lengths, and 1% high and 13% for 53 coordination numbers. No formation energy or thermal conductivity was compared.", "properties": {"density": {"bar": "met", "least_change_taken_as_resolved": "12%"}, "Young's modulus": {"bar": "missed, with an error in a change of 21% (23% among films), against a bar of 11% and 64% for predicting no change", "least_change_taken_as_resolved": "26%"}, "refractive index": {"bar": "missed, with an error in a change of 4.1% among films, against a bar of 3.5% and 19% for predicting no change", "least_change_taken_as_resolved": "7%"}, "dielectric constant κ": {"bar": "missed, with an error in a change of 37% (45% among films), against a bar of 15% and 90% for predicting no change", "least_change_taken_as_resolved": "57%"}, "Tauc gap": {"bar": "missed, with an error in a change of 23%, against a bar of 9% and 39% for predicting no change", "least_change_taken_as_resolved": "26%"}, "mean bond length": {"bar": "missed, with an error in a change of 2.7% among films, against a bar of 2% and 22% for predicting no change", "least_change_taken_as_resolved": "4%"}, "mean coordination number": {"bar": "missed, with an error in a change of 13% (15% among films), against a bar of 10% and 69% for predicting no change", "least_change_taken_as_resolved": "17%"}}}, "atoms_in_the_cell": {"Ge": 3, "O": 66, "Ti": 30}, "density_g_per_cm3": 3.9, "youngs_modulus_gpa": 112.04, "mean_coordination": 5.424, "mean_bond_length_angstrom": 1.918, "formation_energy_ev_per_atom": -3.127, "bulk_modulus_gpa": 91.607, "shear_modulus_gpa": 43.22, "failures": [], "structure_from_the_learned_potential": {"cubic_cell_side_angstrom": 10.451, "positions_angstrom": {"Ge": [[1.495, 7.357, 6.043], [1.235, 7.885, 0.66], [5.566, 0.824, 9.729]], "O": [[9.558, 9.894, 4.097], [0.315, 3.536, 0.98], [6.666, 3.248, 6.898], [6.75, 4.126, 9.6], [3.299, 1.838, 3.637], [8.761, 5.363, 9.553], [5.662, 9.498, 10.429], [2.549, 4.42, 4.386], [3.452, 9.687, 3.037], [4.8, 2.414, 9.024], [0.099, 6.756, 5.035], [2.484, 9.213, 0.36], [0.193, 9.436, 1.131], [8.549, 9.579, 9.796], [2.431, 8.042, 7.437], [7.087, 1.418, 0.122], [6.573, 5.859, 7.206], [9.088, 5.075, 7.004], [8.097, 1.349, 5.438], [2.681, 0.108, 6.896], [1.695, 6.786, 9.714], [8.008, 8.688, 6.141], [5.025, 3.371, 1.207], [0.588, 1.227, 5.755], [0.477, 2.35, 3.537], [9.742, 7.629, 8.043], [1.821, 7.07, 2.073], [5.482, 9.194, 4.209], [5.533, 6.715, 4.791], [0.987, 10.115, 8.903], [7.712, 9.831, 1.922], [6.802, 5.565, 2.383], [10.061, 7.203, 0.259], [2.82, 7.299, 4.877], [1.989, 2.143, 8.903], [2.985, 2.744, 6.392], [0.525, 4.32, 9.205], [6.877, 8.002, 8.386], [4.179, 0.133, 8.785], [5.471, 4.19, 4.641], [4.553, 0.908, 0.953], [0.452, 3.83, 5.723], [5.099, 1.005, 5.911], [2.133, 1.7, 0.881], [4.763, 7.959, 1.768], [1.279, 6.021, 7.321], [3.86, 5.6, 6.86], [8.695, 2.763, 8.584], [8.696, 1.817, 2.774], [0.303, 4.995, 3.183], [8.398, 3.96, 1.22], [7.502, 7.328, 0.501], [5.509, 5.921, 0.022], [6.787, 0.631, 8.242], [8.005, 6.56, 4.983], [0.502, 8.888, 5.953], [5.907, 1.281, 3.196], [2.649, 4.051, 1.552], [5.14, 8.603, 6.606], [9.908, 1.454, 10.381], [9.068, 7.754, 2.858], [3.945, 5.971, 3.139], [4.241, 7.624, 8.97], [9.328, 0.141, 7.615], [3.217, 4.613, 9.432], [8.483, 4.159, 4.148]], "Ti": [[9.682, 5.069, 5.295], [1.739, 2.797, 5.036], [4.031, 9.527, 1.262], [9.816, 3.589, 2.614], [0.991, 0.345, 0.063], [2.219, 5.406, 2.738], [3.347, 1.715, 7.816], [4.114, 5.3, 5.017], [4.968, 4.075, 10.053], [7.576, 4.481, 7.866], [0.792, 10.346, 7.005], [4.714, 0.408, 4.19], [8.83, 8.517, 1.231], [3.001, 6.244, 8.295], [0.0, 6.223, 8.956], [6.721, 1.515, 6.556], [3.882, 9.109, 7.677], [6.573, 7.417, 6.286], [4.275, 7.912, 3.582], [9.584, 1.152, 4.408], [1.832, 3.478, 10.237], [6.882, 5.258, 4.088], [9.244, 8.133, 4.649], [8.582, 0.945, 9.176], [8.506, 8.877, 8.046], [3.582, 2.307, 1.923], [5.887, 7.754, 9.921], [7.29, 5.469, 0.607], [7.269, 1.07, 1.983], [9.398, 3.605, 10.098]]}}, "structure_relaxed_by_dft": {"cubic_cell_side_angstrom": 10.488, "positions_angstrom": {"Ge": [[1.481, 7.396, 6.068], [1.235, 7.917, 0.662], [5.576, 0.827, 9.788]], "O": [[9.562, 9.94, 4.151], [0.332, 3.486, 0.969], [6.628, 3.232, 6.985], [6.753, 4.132, 9.657], [3.36, 1.797, 3.612], [8.775, 5.377, 9.531], [5.663, 9.533, 10.483], [2.615, 4.394, 4.363], [3.465, 9.689, 3.067], [4.782, 2.427, 9.124], [0.072, 6.796, 5.055], [2.498, 9.252, 0.389], [0.185, 9.448, 1.135], [8.588, 9.601, 9.84], [2.459, 8.069, 7.444], [7.116, 1.414, 0.135], [6.607, 5.903, 7.257], [9.061, 4.992, 6.954], [8.169, 1.446, 5.474], [2.675, 0.113, 6.95], [1.694, 6.872, 9.72], [8.006, 8.717, 6.163], [5.071, 3.38, 1.249], [0.584, 1.243, 5.778], [0.482, 2.362, 3.562], [9.713, 7.633, 8.074], [1.85, 7.074, 2.056], [5.5, 9.198, 4.222], [5.534, 6.729, 4.801], [1.011, 10.168, 8.946], [7.767, 9.879, 1.911], [6.834, 5.583, 2.361], [10.091, 7.2, 0.266], [2.794, 7.315, 4.873], [1.982, 2.203, 8.867], [3.025, 2.714, 6.372], [0.541, 4.389, 9.272], [6.867, 8.077, 8.424], [4.187, 0.152, 8.818], [5.541, 4.209, 4.668], [4.602, 0.905, 1.013], [0.508, 3.895, 5.726], [5.15, 0.973, 5.959], [2.184, 1.691, 0.817], [4.771, 7.973, 1.776], [1.257, 6.069, 7.361], [3.861, 5.631, 6.873], [8.707, 2.773, 8.655], [8.742, 1.837, 2.766], [0.346, 4.992, 3.17], [8.467, 4.014, 1.192], [7.519, 7.366, 0.493], [5.533, 5.958, 0.013], [6.806, 0.638, 8.294], [8.01, 6.586, 4.996], [0.483, 8.935, 6.016], [6.003, 1.228, 3.28], [2.658, 4.06, 1.53], [5.125, 8.62, 6.627], [9.955, 1.439, 10.41], [9.085, 7.784, 2.877], [3.963, 5.977, 3.165], [4.255, 7.647, 8.988], [9.341, 0.146, 7.662], [3.234, 4.656, 9.476], [8.539, 4.204, 4.111]], "Ti": [[9.72, 5.091, 5.289], [1.746, 2.818, 5.043], [4.046, 9.553, 1.297], [9.866, 3.601, 2.591], [1.006, 0.337, 0.078], [2.239, 5.414, 2.733], [3.369, 1.73, 7.835], [4.151, 5.294, 5.041], [4.982, 4.099, 10.13], [7.575, 4.486, 7.9], [0.776, 10.414, 7.042], [4.761, 0.382, 4.227], [8.852, 8.541, 1.234], [3.012, 6.281, 8.319], [10.48, 6.277, 9.001], [6.766, 1.511, 6.595], [3.883, 9.153, 7.717], [6.566, 7.45, 6.304], [4.266, 7.913, 3.597], [9.618, 1.176, 4.421], [1.855, 3.493, 10.243], [6.922, 5.291, 4.075], [9.251, 8.174, 4.668], [8.603, 0.943, 9.245], [8.506, 8.916, 8.079], [3.612, 2.32, 1.918], [5.89, 7.789, 9.96], [7.323, 5.5, 0.584], [7.301, 1.077, 2.001], [9.457, 3.633, 10.116]]}}, "run_times": ["melt and quench on the learned potential PET-MAD-S 1.6 (with VASP's single points, to correct its pressure), 6 runs (99 to 102 atoms): 7,593 to 8,027 s each on 4 vCPUs (AMD EPYC).", "r²SCAN+rVV10 relaxation in VASP, 6 runs (99 to 102 atoms): 812 to 11,919 s each on 16 vCPUs (AMD EPYC, Intel Xeon).", "r²SCAN response to a field in VASP, 4 runs (99 to 102 atoms): 1,105 to 1,936 s each on 16 vCPUs (AMD EPYC, Intel Xeon).", "r²SCAN+rVV10 force constants in VASP, 4 runs (99 to 102 atoms): 1,087 to 3,791 s each on 16 vCPUs (AMD EPYC, Intel Xeon).", "r²SCAN+rVV10 elastic constants in VASP, 6 runs (99 to 102 atoms): 2,260 to 7,213 s each on 16 vCPUs (AMD EPYC).", "HSE06 levels in VASP, 4 runs (99 to 102 atoms): 214 to 379 s each on 16 vCPUs (AMD EPYC).", "r²SCAN optical spectrum in VASP, 4 runs (99 to 102 atoms): 500 to 949 s each on 16 vCPUs (AMD EPYC)."]}